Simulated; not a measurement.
{"title": "The residual resistivity of Zr4Al3 (space group P6/mmm) with a long-range order of 0.01", "composition, at.%": {"Zr": 57.1, "Al": 42.9}, "the perfect crystal": "Zr4Al3 (space group P6/mmm), P6/mmm (191)", "series": ["The residual resistivity of Zr4Al3 (space group P6/mmm) as it loses its order", "The residual resistivity of aluminides with a long-range order of about 0"], "method": "The Kubo–Greenwood formula, summed by our own script on the levels and velocities of plane-wave PAW DFT in VASP 6.6.1, in r²SCAN, PBEsol and LDA, all on structures that PBEsol relaxed at 400 eV on 2×2×2 k-points. Each method has one self-consistent run on each cell, on 8 other inequivalent k-points, at 400 eV, with a Gaussian smearing of 0.1 eV and the PBE PAW datasets Al and Zr_sv. The runs have no spin, and no moments were tried. A periodic cell conducts perfectly by itself, so each one's conductivity, as a mean over directions, was summed with an added scattering rate η of 0.1 to 0.5 eV (a Lorentzian's half width), and fitted to 1/(ρ + aη) + cη. The result is the cells' mean ρ, and the extrapolation is our own. The atoms are at rest, so it leaves out phonons, as well as grain boundaries, surfaces, spin–orbit coupling and localisation beyond the cell.", "structures found by": "Three supercells of different shapes each had 120 Zr and 90 Al sites. In each, 51 random atoms of each element swapped places. The long-range order is 1 less the shares of each element's sites that hold the other, so that 0 is random. Each cell was shaken and relaxed on the learned potential PET-MAD, and PBEsol then relaxed its atoms and its cell. The disorder is frozen in, and wasn't annealed. We didn't calculate whether the crystal would hold so much, or would hold it in this form, so a real film may instead have other defects, clusters or a second phase.", "our tests": "We compared about 680 of our results with about 3 defects for each 100 sites, in PBEsol, with the dilute limit by another method and program, which they needn't match exactly. In hosts with ample carriers, about 530 defects with no spin gave a median of 0.99 times that limit, with four fifths between 0.78 and 1.22 times, and all between 0.3 and 2.5. Another 70 weak scatterers, whose limit is under 5 µΩ·cm, gave 0.8 to 2.3 times, and 34 that were run with spin 0.2 to 1.9. In semimetals and other hosts with few carriers, 46 gave 0.1 to 3.3 times. That leaves out the cases that we call unresolved and ten whose guests lay in another place, and no larger amount was compared. The functionals share these errors, so their spread is no bound on them.", "lab check": "This method narrowly passed its lab check on crystals. r²SCAN (or PBEsol, for three with moments) was off by a factor of 1.32 on average, where our limit for passing is 1.35, against the measured residual resistivities of 21 crystals with 2 to 26% of vacancies or solutes. It gave 0.6 to 1.3 times the measured value, but 3.5 times for one nitride whose perfect crystal is unstable. It put in the right order all ten pairs that differ only in amount, and whose measured values differ by over 20%. None had interstitials or exchanged atoms, and none was of NiAl, TiN, Ru, Mo, Rh or Ir.", "doubts": ["Some of these results are doubtful; see the notes after them."], "results": {"r²SCAN": {"the residual resistivity, in µΩ·cm": 185, "the same from each cell alone, µΩ·cm": [179, 186, 189], "the same from η of 0.2 to 0.6 eV, µΩ·cm": 182, "states at the Fermi level, per eV and atom": 0.75, "the perfect crystal's states there": 0.46, "energy over the perfect crystal, eV per atom": 0.264}, "PBEsol": {"the residual resistivity, in µΩ·cm": 171, "the same from each cell alone, µΩ·cm": [166, 172, 175], "the same from η of 0.2 to 0.6 eV, µΩ·cm": 169, "states at the Fermi level, per eV and atom": 0.83, "the perfect crystal's states there": 0.54, "energy over the perfect crystal, eV per atom": 0.244}, "LDA": {"the residual resistivity, in µΩ·cm": 168, "the same from each cell alone, µΩ·cm": [164, 169, 172], "the same from η of 0.2 to 0.6 eV, µΩ·cm": 167, "states at the Fermi level, per eV and atom": 0.84, "the perfect crystal's states there": 0.55, "energy over the perfect crystal, eV per atom": 0.243}}, "the methods' range, as % of their mean": 10, "each element's rough share of the states at the Fermi level within the atoms' spheres, in r²SCAN, %": {"Zr": 95, "Al": 5}, "the relaxed cells, in PBEsol": {"density, g/cm³": 5.32, "the perfect crystal's density, g/cm³": 5.49, "swelling over the perfect crystal with as many sites, % by volume (unsure by 0.5 points or more)": 3.3, "the largest principal strain of any cell against the perfect crystal, at equal volumes, % (unsure by up to 2 points)": 6.9, "rms move of the atoms from their sites, Å": 1.03, "shortest and typical distance from an atom of the first element to the nearest of the second, Å": {"Al–Al": [2.45, 2.65], "Al–Zr": [2.63, 2.81], "Zr–Zr": [2.54, 2.93]}}, "the first cell": {"vectors, Å": [[-14.012, 4.726, 0.043], [2.719, 4.333, -15.686], [-8.404, -14.215, -5.625]], "atoms, Å": [["Al", -16.56, -1.83, -18.79], ["Al", -10.95, -3.69, -18.57], ["Al", -18.34, -8.04, -4.8], ["Al", -13.84, -9.9, -5.44], ["Al", -15.03, -7.41, -5.19], ["Al", -6.79, -8.3, -7.23], ["Al", -12.2, -7.37, -11.09], ["Al", -7.89, -9.92, -11.64], ["Al", -15.68, -2.61, -15.23], ["Al", -13.31, -5.71, -9.36], ["Al", -14.07, -0.21, -7.44], ["Al", -16.0, -1.52, -9.48], ["Al", -10.18, 1.61, -15.67], ["Al", -13.44, -2.14, -3.65], ["Al", -11.77, -4.63, -4.77], ["Al", -15.62, -2.9, -4.79], ["Al", -6.52, -7.94, -12.95], ["Al", -16.23, -3.83, -12.86], ["Al", -18.01, -2.67, -16.54], ["Al", -16.03, -3.23, -7.48], ["Al", -17.83, -2.54, -11.09], ["Al", -7.26, -3.08, -12.78], ["Al", -5.99, -5.28, -16.04], ["Al", -8.63, -3.99, -6.96], ["Al", -8.25, -1.29, -7.75], ["Al", -11.19, -2.32, -11.25], ["Al", -10.2, -2.41, -5.26], ["Al", -7.06, -2.68, -5.27], ["Al", -11.99, 0.36, -14.47], ["Al", -12.12, 0.0, -11.87], ["Al", -7.63, 1.35, -12.21], ["Al", -8.48, -0.34, -15.74], ["Al", -12.18, -0.25, -9.27], ["Al", -10.3, 2.39, -8.06], ["Al", -8.06, 1.38, -7.32], ["Al", 0.06, 0.02, -12.45], ["Al", -10.41, -0.14, -1.34], ["Al", -8.11, 0.94, -2.65], ["Al", -12.64, 2.26, -5.55], ["Al", -8.48, -0.21, -5.13], ["Al", -16.22, 0.23, -14.17], ["Al", -14.21, -0.36, -15.71], ["Al", -3.14, -3.81, -8.83], ["Al", -16.51, -0.7, -6.53], ["Al", -3.89, -1.46, -8.3], ["Al", -13.1, 2.18, -8.17], ["Al", -3.62, -5.37, -3.79], ["Al", -13.37, 4.19, -17.35], ["Al", -12.97, 2.32, -2.7], ["Al", -0.74, -1.21, -4.55], ["Al", -7.4, -1.02, -11.39], ["Al", -3.17, 1.58, -12.98], ["Al", -3.68, -1.12, -15.63], ["Al", -4.45, 1.53, -15.52], ["Al", -3.7, -0.08, -10.82], ["Al", -4.43, 2.32, -10.32], ["Al", -6.75, 2.16, -5.08], ["Al", -3.07, -0.53, -5.49], ["Al", -4.07, 1.84, -5.4], ["Al", -7.21, 5.13, -14.43], ["Al", -9.18, 6.31, -15.98], ["Al", -5.43, 3.86, -15.9], ["Al", -15.56, -6.41, -20.53], ["Al", -9.96, 4.51, -9.39], ["Al", -16.15, -6.45, -12.62], ["Al", -13.75, -8.15, -13.14], ["Al", -10.28, 6.8, -10.57], ["Al", -5.67, 4.51, -10.39], ["Al", -16.08, -9.84, -9.41], ["Al", -16.28, -6.79, -8.07], ["Al", -14.97, -7.54, -10.58], ["Al", -9.8, 4.3, -14.49], ["Al", -12.69, 5.34, -9.84], ["Al", -0.82, 2.77, -7.83], ["Al", -18.37, -7.54, -13.41], ["Al", -11.25, 4.93, -12.39], ["Al", -0.73, -0.47, -2.04], ["Al", -8.71, -12.06, -7.8], ["Al", -18.71, -7.85, -7.63], ["Al", -11.09, 4.44, -6.56], ["Al", -20.62, -7.48, -11.84], ["Al", -11.55, 8.32, -14.16], ["Al", -19.09, -4.86, -17.4], ["Al", -18.09, -4.01, -19.61], ["Al", -3.15, 3.88, -14.42], ["Al", -8.4, -8.53, -18.4], ["Al", -2.86, -0.89, -0.62], ["Al", -8.94, -8.55, -13.8], ["Al", -12.72, -7.45, -15.76], ["Al", -8.93, -9.89, -16.13], ["Zr", -13.47, -5.05, -19.11], ["Zr", -16.03, -4.66, -17.53], ["Zr", -8.96, -9.4, -9.04], ["Zr", -11.52, -10.3, -7.36], ["Zr", -11.03, -7.59, -8.5], ["Zr", -8.95, -7.12, -11.3], ["Zr", -8.57, -5.85, -19.5], ["Zr", -8.79, -4.72, -16.82], ["Zr", -8.61, -1.97, -18.22], ["Zr", -6.3, -3.58, -18.5], ["Zr", -12.05, -7.48, -5.38], ["Zr", -9.09, -9.78, -5.8], ["Zr", -9.21, -6.88, -6.0], ["Zr", -14.56, -5.37, -14.9], ["Zr", -13.46, -4.86, -12.1], ["Zr", -14.79, -1.53, -12.18], ["Zr", -12.68, -2.43, -13.98], ["Zr", -12.05, -4.66, -16.12], ["Zr", -13.83, -2.38, -17.68], ["Zr", -14.17, -5.21, -6.7], ["Zr", -10.71, -2.44, -8.38], ["Zr", -10.84, -4.97, -10.63], ["Zr", -13.53, -2.88, -9.32], ["Zr", -14.26, -5.17, -3.58], ["Zr", -11.22, -5.0, -7.44], ["Zr", -12.97, -2.47, -6.28], ["Zr", -18.78, -5.19, -11.89], ["Zr", -4.26, -6.48, -13.9], ["Zr", -6.78, -7.98, -15.82], ["Zr", -17.69, -5.02, -14.9], ["Zr", -6.51, -11.09, -9.27], ["Zr", -18.34, -4.87, -8.2], ["Zr", -4.7, -6.22, -8.44], ["Zr", -6.33, -8.13, -10.06], ["Zr", -15.94, -4.67, -10.09], ["Zr", -6.69, -8.63, -4.34], ["Zr", -3.41, -4.58, -16.84], ["Zr", -3.44, -2.05, -18.45], ["Zr", -14.99, 0.67, -18.56], ["Zr", -6.45, -5.48, -5.87], ["Zr", -17.15, -5.48, -5.38], ["Zr", -18.35, -2.76, -5.69], ["Zr", -7.9, -5.69, -13.98], ["Zr", -9.96, -3.71, -13.66], ["Zr", -9.54, -0.83, -13.19], ["Zr", -10.97, -1.66, -16.24], ["Zr", -7.3, -2.78, -15.53], ["Zr", -8.11, -6.13, -8.71], ["Zr", -6.1, -3.3, -8.16], ["Zr", -6.15, -5.38, -11.28], ["Zr", -8.46, -3.21, -10.13], ["Zr", -8.88, -4.74, -4.05], ["Zr", -6.03, -0.4, -16.98], ["Zr", -8.48, -1.94, -2.7], ["Zr", -5.91, -3.63, -2.63], ["Zr", -4.26, -3.33, -5.83], ["Zr", -10.29, 2.07, -12.81], ["Zr", -12.44, 1.35, -17.29], ["Zr", -11.25, -3.06, -2.4], ["Zr", -10.95, 0.01, -6.73], ["Zr", -9.56, 0.2, -10.05], ["Zr", -11.93, 2.6, -10.57], ["Zr", -11.31, 0.03, -3.92], ["Zr", -10.04, 3.12, -2.26], ["Zr", -9.74, 2.51, -5.05], ["Zr", -3.1, -4.52, -11.6], ["Zr", -2.47, -1.37, -13.0], ["Zr", -14.06, 1.64, -13.0], ["Zr", -4.74, -3.35, -14.07], ["Zr", -15.24, 2.34, -16.0], ["Zr", -5.03, -2.51, -10.95], ["Zr", -14.53, 0.75, -10.21], ["Zr", -1.26, -1.3, -9.89], ["Zr", -3.0, -2.39, -3.05], ["Zr", -1.53, -2.56, -6.86], ["Zr", -14.73, 0.29, -4.37], ["Zr", -5.61, -0.34, -13.53], ["Zr", -5.61, 3.22, -13.01], ["Zr", -7.53, 2.15, -14.97], ["Zr", -6.17, 0.16, -9.31], ["Zr", -5.77, -0.28, -6.6], ["Zr", -5.56, 3.05, -7.66], ["Zr", -3.04, 1.17, -8.03], ["Zr", -7.76, 2.73, -9.77], ["Zr", -5.67, -0.52, -3.99], ["Zr", -5.57, -0.71, -1.41], ["Zr", -5.81, 2.64, -2.25], ["Zr", -3.14, 1.02, -2.74], ["Zr", -8.41, 4.4, -11.95], ["Zr", -9.28, 7.1, -13.15], ["Zr", -14.52, -7.57, -17.92], ["Zr", -8.11, 4.5, -6.85], ["Zr", -16.05, -7.91, -15.22], ["Zr", -16.52, -9.37, -6.61], ["Zr", -13.87, -8.24, -7.87], ["Zr", -17.88, -7.8, -10.39], ["Zr", -13.22, -9.87, -10.15], ["Zr", -12.65, 3.42, -14.71], ["Zr", -0.57, 2.88, -13.66], ["Zr", 1.35, 2.71, -11.81], ["Zr", -1.37, 0.8, -15.58], ["Zr", -10.49, 3.96, -17.23], ["Zr", -12.04, 6.16, -15.69], ["Zr", -0.02, 0.03, -7.31], ["Zr", -1.36, 1.68, -10.55], ["Zr", -6.69, -10.78, -14.51], ["Zr", -12.31, 4.89, -3.96], ["Zr", -0.97, 1.78, -4.98], ["Zr", -5.68, -6.56, -18.69], ["Zr", -9.64, -12.71, -5.28], ["Zr", -20.64, -9.56, -6.37], ["Zr", -20.44, -6.33, -5.95], ["Zr", -3.09, 4.5, -11.8], ["Zr", -11.3, -6.79, -18.49], ["Zr", -4.58, 6.43, -15.16], ["Zr", -9.87, -8.24, -21.05], ["Zr", -11.44, -9.8, -14.53], ["Zr", -10.84, -9.82, -11.73], ["Zr", -11.16, -6.5, -13.53], ["Zr", -9.88, -7.22, -16.14]]}, "notes_on_the_results": {"doubts": ["In the relaxation up to 73% of a cell's atoms on sites moved by over 0.6 Å, so the lattice has partly rebuilt itself, and the name says only how it began.", "A cell changed its shape by 7%, which a film's surroundings might not allow."]}, "run_times": ["relaxations with the learned potential PET-MAD, and not DFT, 4 runs (210 atoms): 100 to 410 s each on 4 vCPUs (Intel Xeon).", "PBEsol relaxation, in VASP, 6 runs (210 atoms): 1,059 to 16,204 s each on 32 vCPUs (AMD EPYC, Intel Xeon).", "r²SCAN single point with optical matrix elements, in VASP, 6 runs (210 atoms): 3,980 to 7,680 s each on 32 vCPUs (AMD EPYC, Intel Xeon).", "PBEsol single point with optical matrix elements, in VASP, 6 runs (210 atoms): 3,060 to 6,039 s each on 32 vCPUs (AMD EPYC).", "LDA single point with optical matrix elements, in VASP, 6 runs (210 atoms): 2,971 to 5,490 s each on 32 vCPUs (AMD EPYC, Intel Xeon)."]}